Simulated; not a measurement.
{"material": "amorphous AlDyO₃ on 4H-SiC", "family": "amorphous insulators on GaN and silicon carbide", "design": {"channel": "4H-SiC", "host": "Dy", "guest": "Al", "share": 0.5, "nitrogen": 0}, "what": "one periodic stack of amorphous AlDyO₃ and 4H-SiC(0001), with two interfaces", "formula": "Al20Dy20C120H24O72Si120", "method": "Quenched from the melt with the learned potential PET-MAD, and partly relaxed in r²SCAN (our DFT code) with the channel's inner planes held. The barriers use this stack's line-up, HSE06 edges for the channel, and dielectric-dependent PBE0 edges for the vibrating glass. The channel is two mirrored halves, whose backs are capped with hydrogen and face each other across a gap.", "check_against_measurements": {"summary": "Barriers for holes were compared with 18 photoemission values from three groups, mostly of simple oxides on GaN. A change of insulator within one group's values was 0.63 eV off, against 1.03 eV for predicting no change, but among the metal oxides alone it was hardly better than predicting no change. Barriers for electrons failed the same check (1.6 eV off, no better than no change), and oxynitrides, the interface's own dipole and the other properties are unchecked.", "properties": {"barrier for holes": {"bar": "missed, with an error in a change of 0.63 eV, where 0.5 was allowed and predicting no change gives 1.03", "least_change_taken_as_resolved": "0.65 eV"}}, "failed": {"barrier for electrons": "an error in a change of 1.63 eV, against a bar of 0.50 and 1.60 for predicting no change"}}, "known_limit": "Against 12 measured cases on GaN and SiC, ten of this method's conduction edges were within about 0.8 eV, as often high as low. MgO's was about 3 eV too low, and that of an oxide of Al and Ti 1.5 eV too high. So a change in the barrier for electrons between insulators was no better than predicting none. Where our DFT code holds a lanthanide's 4f shell in the core, it uses pslibrary's PAW files with an added f projector. That projector was set by agreement with VASP, so a repeat in VASP isn't wholly independent.", "caveats": ["The learned potential treated Dy as Y. DFT has Dy with its 4f shell in the core, so the edges leave out any 4f levels.", "By our own rule, a cell is partly crystallised if its cations' strongest Bragg peak is over half a perfect crystal's. Glassy ones have 0.15 to 0.4 of it, and some lie between.", "The hybrid's gaps of these glasses can miss those of real films by about 2 eV either way. Silica's is 9.9 eV against a measured 8.9 (Afanas'ev and Stesmans, 2000), and MgO's barriers on GaN are 2.3 eV for holes and 0.1 for electrons, against a measured 1.2 and 2.8 (Supardan and colleagues, 2019)."], "against_photoemission": "This very pair wasn't compared. In the check's Al₂O₃ on 4H-SiC, the insulator's conduction edge over the channel's valence edge is 0.82 eV below one group's measured value, and the barrier for holes is 0.71 eV above one group's measured value. In the check's Al₂Hf₂O₇ on 4H-SiC, the insulator's conduction edge over the channel's valence edge is 0.24 eV below one group's measured value, and the barrier for holes is 1.01 eV above one group's measured value. This design may miss by another amount.", "quench_ps": 13.8, "partly_crystallised": false, "strongest_bragg_peak_of_the_cations": 0.224, "barriers_ev": {"electrons": 0.777, "holes": 2.388}, "r2scan_gap_at_one_k_point_ev": 2.908, "largest_force_left_ev_angstrom": 0.062, "structure_from_learned_potential": {"lattice_angstrom": [[9.228, 5.328, 0.0], [-9.228, 5.328, 0.0], [0.0, 0.0, 45.339]], "sites_fractional": [["Si", 0.0037, 0.4988, 0.6049], ["Si", 0.1616, 0.8298, 0.6048], ["Si", 0.9983, 0.0007, 0.6039], ["Si", 0.171, 0.3345, 0.6043], ["Si", 0.334, 0.6666, 0.6043], ["Si", 0.3333, 0.1654, 0.6059], ["Si", 0.5071, 0.5042, 0.6044], ["Si", 0.6631, 0.8362, 0.6053], ["Si", 0.4932, 0.9943, 0.6032], ["Si", 0.6667, 0.3347, 0.6071], ["Si", 0.8325, 0.6674, 0.602], ["Si", 0.8371, 0.1699, 0.6052], ["C", 0.1668, 0.6664, 0.5911], ["C", 0.3284, 0.9975, 0.5906], ["C", 0.1672, 0.1666, 0.5912], ["C", 0.3367, 0.5012, 0.591], ["C", 0.4978, 0.8315, 0.5897], ["C", 0.5015, 0.3335, 0.5915], ["C", 0.6682, 0.6715, 0.59], ["C", 0.832, 0.0015, 0.5911], ["C", 0.6658, 0.1666, 0.5926], ["C", 0.8344, 0.4983, 0.5916], ["C", 1.0, 0.8347, 0.5898], ["C", 0.0027, 0.3341, 0.5904], ["Si", 0.1667, 0.6667, 0.549], ["Si", 0.3319, 0.9994, 0.549], ["Si", 0.1669, 0.1667, 0.5492], ["Si", 0.334, 0.5002, 0.5491], ["Si", 0.4996, 0.8327, 0.5486], ["Si", 0.5004, 0.3331, 0.5495], ["Si", 0.6666, 0.6678, 0.5487], ["Si", 0.8328, 0.0002, 0.5491], ["Si", 0.6666, 0.1671, 0.5497], ["Si", 0.8331, 0.4989, 0.5492], ["Si", 0.0004, 0.834, 0.5485], ["Si", 0.0004, 0.3334, 0.5489], ["C", 0.1667, 0.5, 0.5351], ["C", 0.3333, 0.8333, 0.5351], ["C", 0.1667, 1.0, 0.5351], ["C", 0.3333, 0.3333, 0.5351], ["C", 0.5, 0.6667, 0.5351], ["C", 0.5, 0.1667, 0.5351], ["C", 0.6667, 0.5, 0.5351], ["C", 0.8333, 0.8333, 0.5351], ["C", 0.6667, 1.0, 0.5351], ["C", 0.8333, 0.3333, 0.5351], ["C", 0.0, 0.6667, 0.5351], ["C", 0.0, 0.1667, 0.5351], ["Si", 0.1667, 0.5, 0.4934], ["Si", 0.3333, 0.8333, 0.4934], ["Si", 0.1667, 1.0, 0.4934], ["Si", 0.3333, 0.3333, 0.4934], ["Si", 0.5, 0.6667, 0.4934], ["Si", 0.5, 0.1667, 0.4934], ["Si", 0.6667, 0.5, 0.4934], ["Si", 0.8333, 0.8333, 0.4934], ["Si", 0.6667, 1.0, 0.4934], ["Si", 0.8333, 0.3333, 0.4934], ["Si", 0.0, 0.6667, 0.4934], ["Si", 0.0, 0.1667, 0.4934], ["C", 0.1667, 0.6667, 0.4794], ["C", 0.3333, 0.0, 0.4794], ["C", 0.1667, 0.1667, 0.4794], ["C", 0.3333, 0.5, 0.4794], ["C", 0.5, 0.8333, 0.4794], ["C", 0.5, 0.3333, 0.4794], ["C", 0.6667, 0.6667, 0.4794], ["C", 0.8333, 0.0, 0.4794], ["C", 0.6667, 0.1667, 0.4794], ["C", 0.8333, 0.5, 0.4794], ["C", 0.0, 0.8333, 0.4794], ["C", 0.0, 0.3333, 0.4794], ["Si", 0.1667, 0.6667, 0.4378], ["Si", 0.3333, 0.0, 0.4378], ["Si", 0.1667, 0.1667, 0.4378], ["Si", 0.3333, 0.5, 0.4378], ["Si", 0.5, 0.8333, 0.4378], ["Si", 0.5, 0.3333, 0.4378], ["Si", 0.6667, 0.6667, 0.4378], ["Si", 0.8333, 0.0, 0.4378], ["Si", 0.6667, 0.1667, 0.4378], ["Si", 0.8333, 0.5, 0.4378], ["Si", 0.0, 0.8333, 0.4378], ["Si", 0.0, 0.3333, 0.4378], ["C", 1.0, 0.5, 0.4241], ["C", 0.1667, 0.8333, 0.4241], ["C", 0.0, 0.0, 0.4241], ["C", 0.1667, 0.3333, 0.4241], ["C", 0.3333, 0.6667, 0.4241], ["C", 0.3333, 0.1667, 0.4241], ["C", 0.5, 0.5, 0.4241], ["C", 0.6667, 0.8333, 0.4241], ["C", 0.5, 1.0, 0.4241], ["C", 0.6667, 0.3333, 0.4241], ["C", 0.8333, 0.6667, 0.4241], ["C", 0.8333, 0.1667, 0.4241], ["Si", 1.0, 0.5, 0.3823], ["Si", 0.1667, 0.8333, 0.3823], ["Si", 0.0, 0.0, 0.3823], ["Si", 0.1667, 0.3333, 0.3823], ["Si", 0.3333, 0.6667, 0.3823], ["Si", 0.3333, 0.1667, 0.3823], ["Si", 0.5, 0.5, 0.3823], ["Si", 0.6667, 0.8333, 0.3823], ["Si", 0.5, 1.0, 0.3823], ["Si", 0.6667, 0.3333, 0.3823], ["Si", 0.8333, 0.6667, 0.3823], ["Si", 0.8333, 0.1667, 0.3823], ["C", 0.1667, 0.6667, 0.3684], ["C", 0.3333, 0.0, 0.3684], ["C", 0.1667, 0.1667, 0.3684], ["C", 0.3333, 0.5, 0.3684], ["C", 0.5, 0.8333, 0.3684], ["C", 0.5, 0.3333, 0.3684], ["C", 0.6667, 0.6667, 0.3684], ["C", 0.8333, 0.0, 0.3684], ["C", 0.6667, 0.1667, 0.3684], ["C", 0.8333, 0.5, 0.3684], ["C", 0.0, 0.8333, 0.3684], ["C", 0.0, 0.3333, 0.3684], ["H", 0.1667, 0.6667, 0.3448], ["H", 0.3333, 0.0, 0.3448], ["H", 0.1667, 0.1667, 0.3448], ["H", 0.3333, 0.5, 0.3448], ["H", 0.5, 0.8333, 0.3448], ["H", 0.5, 0.3333, 0.3448], ["H", 0.6667, 0.6667, 0.3448], ["H", 0.8333, 0.0, 0.3448], ["H", 0.6667, 0.1667, 0.3448], ["H", 0.8333, 0.5, 0.3448], ["H", 0.0, 0.8333, 0.3448], ["H", 0.0, 0.3333, 0.3448], ["Si", 0.0012, 0.5074, 0.0012], ["Si", 0.1629, 0.8395, 0.0005], ["Si", 0.9984, 0.0047, 0.0004], ["Si", 0.1652, 0.342, 0.0025], ["Si", 0.3317, 0.6726, 0.999], ["Si", 0.3334, 0.175, 0.0005], ["Si", 0.4996, 0.5078, 0.9994], ["Si", 0.6668, 0.8439, 0.9978], ["Si", 0.4983, 0.0054, 0.9997], ["Si", 0.6646, 0.3391, 0.002], ["Si", 0.8285, 0.6692, 0.9964], ["Si", 0.833, 0.1733, 0.0006], ["C", 0.1666, 0.6728, 0.0143], ["C", 0.3321, 0.0063, 0.0135], ["C", 0.1667, 0.1731, 0.0139], ["C", 0.3342, 0.5076, 0.014], ["C", 0.4987, 0.8386, 0.0127], ["C", 0.4988, 0.3406, 0.0146], ["C", 0.6666, 0.6745, 0.0122], ["C", 0.832, 0.0062, 0.0137], ["C", 0.6652, 0.1706, 0.0142], ["C", 0.8333, 0.5063, 0.0131], ["C", 0.9946, 0.8348, 0.0133], ["C", 0.9976, 0.3394, 0.0149], ["Si", 0.1669, 0.6677, 0.0557], ["Si", 0.3332, 0.001, 0.0554], ["Si", 0.1669, 0.1675, 0.0557], ["Si", 0.3341, 0.5019, 0.0556], ["Si", 0.4999, 0.8341, 0.0549], ["Si", 0.4996, 0.3347, 0.0559], ["Si", 0.6672, 0.6685, 0.0546], ["Si", 0.8326, 0.0005, 0.0553], ["Si", 0.6663, 0.1668, 0.0557], ["Si", 0.8336, 0.5018, 0.0554], ["Si", 0.9982, 0.8327, 0.0551], ["Si", 0.9993, 0.3342, 0.0562], ["C", 0.1667, 0.5, 0.0693], ["C", 0.3333, 0.8333, 0.0693], ["C", 0.1667, 1.0, 0.0693], ["C", 0.3333, 0.3333, 0.0693], ["C", 0.5, 0.6667, 0.0693], ["C", 0.5, 0.1667, 0.0693], ["C", 0.6667, 0.5, 0.0693], ["C", 0.8333, 0.8333, 0.0693], ["C", 0.6667, 1.0, 0.0693], ["C", 0.8333, 0.3333, 0.0693], ["C", 0.0, 0.6667, 0.0693], ["C", 0.0, 0.1667, 0.0693], ["Si", 0.1667, 0.5, 0.1111], ["Si", 0.3333, 0.8333, 0.1111], ["Si", 0.1667, 1.0, 0.1111], ["Si", 0.3333, 0.3333, 0.1111], ["Si", 0.5, 0.6667, 0.1111], ["Si", 0.5, 0.1667, 0.1111], ["Si", 0.6667, 0.5, 0.1111], ["Si", 0.8333, 0.8333, 0.1111], ["Si", 0.6667, 1.0, 0.1111], ["Si", 0.8333, 0.3333, 0.1111], ["Si", 0.0, 0.6667, 0.1111], ["Si", 0.0, 0.1667, 0.1111], ["C", 0.1667, 0.6667, 0.125], ["C", 0.3333, 0.0, 0.125], ["C", 0.1667, 0.1667, 0.125], ["C", 0.3333, 0.5, 0.125], ["C", 0.5, 0.8333, 0.125], ["C", 0.5, 0.3333, 0.125], ["C", 0.6667, 0.6667, 0.125], ["C", 0.8333, 0.0, 0.125], ["C", 0.6667, 0.1667, 0.125], ["C", 0.8333, 0.5, 0.125], ["C", 0.0, 0.8333, 0.125], ["C", 0.0, 0.3333, 0.125], ["Si", 0.1667, 0.6667, 0.1666], ["Si", 0.3333, 0.0, 0.1666], ["Si", 0.1667, 0.1667, 0.1666], ["Si", 0.3333, 0.5, 0.1666], ["Si", 0.5, 0.8333, 0.1666], ["Si", 0.5, 0.3333, 0.1666], ["Si", 0.6667, 0.6667, 0.1666], ["Si", 0.8333, 0.0, 0.1666], ["Si", 0.6667, 0.1667, 0.1666], ["Si", 0.8333, 0.5, 0.1666], ["Si", 0.0, 0.8333, 0.1666], ["Si", 0.0, 0.3333, 0.1666], ["C", 1.0, 0.5, 0.1804], ["C", 0.1667, 0.8333, 0.1804], ["C", 0.0, 0.0, 0.1804], ["C", 0.1667, 0.3333, 0.1804], ["C", 0.3333, 0.6667, 0.1804], ["C", 0.3333, 0.1667, 0.1804], ["C", 0.5, 0.5, 0.1804], ["C", 0.6667, 0.8333, 0.1804], ["C", 0.5, 1.0, 0.1804], ["C", 0.6667, 0.3333, 0.1804], ["C", 0.8333, 0.6667, 0.1804], ["C", 0.8333, 0.1667, 0.1804], ["Si", 1.0, 0.5, 0.2221], ["Si", 0.1667, 0.8333, 0.2221], ["Si", 0.0, 0.0, 0.2221], ["Si", 0.1667, 0.3333, 0.2221], ["Si", 0.3333, 0.6667, 0.2221], ["Si", 0.3333, 0.1667, 0.2221], ["Si", 0.5, 0.5, 0.2221], ["Si", 0.6667, 0.8333, 0.2221], ["Si", 0.5, 1.0, 0.2221], ["Si", 0.6667, 0.3333, 0.2221], ["Si", 0.8333, 0.6667, 0.2221], ["Si", 0.8333, 0.1667, 0.2221], ["C", 0.1667, 0.6667, 0.236], ["C", 0.3333, 0.0, 0.236], ["C", 0.1667, 0.1667, 0.236], ["C", 0.3333, 0.5, 0.236], ["C", 0.5, 0.8333, 0.236], ["C", 0.5, 0.3333, 0.236], ["C", 0.6667, 0.6667, 0.236], ["C", 0.8333, 0.0, 0.236], ["C", 0.6667, 0.1667, 0.236], ["C", 0.8333, 0.5, 0.236], ["C", 0.0, 0.8333, 0.236], ["C", 0.0, 0.3333, 0.236], ["H", 0.1667, 0.6667, 0.2596], ["H", 0.3333, 0.0, 0.2596], ["H", 0.1667, 0.1667, 0.2596], ["H", 0.3333, 0.5, 0.2596], ["H", 0.5, 0.8333, 0.2596], ["H", 0.5, 0.3333, 0.2596], ["H", 0.6667, 0.6667, 0.2596], ["H", 0.8333, 0.0, 0.2596], ["H", 0.6667, 0.1667, 0.2596], ["H", 0.8333, 0.5, 0.2596], ["H", 0.0, 0.8333, 0.2596], ["H", 0.0, 0.3333, 0.2596], ["O", 0.5866, 0.1884, 0.7672], ["O", 0.8032, 0.9345, 0.832], ["O", 0.9589, 0.0678, 0.7744], ["Dy", 0.6482, 0.6918, 0.9301], ["O", 0.8101, 0.138, 0.8809], ["O", 0.9844, 0.2063, 0.6916], ["O", 0.3493, 0.1878, 0.9637], ["Al", 0.459, 0.8318, 0.6639], ["O", 0.0519, 0.8876, 0.7984], ["O", 0.8277, 0.8579, 0.9036], ["O", 0.0589, 0.2448, 0.9189], ["O", 0.6851, 0.0143, 0.7896], ["Dy", 0.8818, 0.8333, 0.7359], ["O", 0.1417, 0.6776, 0.8091], ["O", 0.1576, 0.8297, 0.9646], ["O", 0.4965, 0.4086, 0.6935], ["O", 0.8375, 0.6745, 0.6381], ["O", 0.0047, 0.3439, 0.8102], ["O", 0.5292, 0.5213, 0.6399], ["Dy", 0.8197, 0.2594, 0.7821], ["O", 0.0032, 0.0089, 0.9654], ["Dy", 0.3113, 0.365, 0.9332], ["Al", 0.5278, 0.0013, 0.7736], ["O", 0.6469, 0.8491, 0.641], ["O", 0.8891, 0.8177, 0.6879], ["Dy", 0.4892, 0.2091, 0.8112], ["Al", 0.9228, 0.5456, 0.7279], ["O", 0.9566, 0.6584, 0.8671], ["O", 0.7447, 0.7599, 0.779], ["Al", 0.801, 0.9371, 0.7932], ["Al", 0.1351, 0.3539, 0.8351], ["O", 0.8556, 0.5738, 0.7977], ["Dy", 0.3546, 0.7066, 0.8829], ["O", 0.5981, 0.208, 0.9166], ["Al", 0.1321, 0.6361, 0.67], ["O", 0.0152, 0.5117, 0.9634], ["Dy", 0.4915, 0.1454, 0.6694], ["O", 0.7158, 0.274, 0.8251], ["Al", 0.1699, 0.6891, 0.9485], ["O", 0.4107, 0.9701, 0.8038], ["O", 0.5884, 0.99, 0.6873], ["Dy", 0.8598, 0.8015, 0.8593], ["Al", 0.3114, 0.8058, 0.8238], ["O", 0.5042, 0.026, 0.9633], ["Dy", 0.6529, 0.9958, 0.848], ["O", 0.2737, 0.8429, 0.8592], ["Dy", 0.8121, 0.9945, 0.6751], ["O", 0.0908, 0.4441, 0.864], ["O", 0.9718, 0.6, 0.6906], ["Dy", 0.0972, 0.3436, 0.7278], ["O", 0.3038, 0.394, 0.7501], ["O", 0.0219, 0.4914, 0.6416], ["O", 0.8632, 0.1867, 0.6414], ["Al", 0.115, 0.0454, 0.7768], ["O", 0.1535, 0.4837, 0.6876], ["O", 0.1738, 0.7197, 0.9108], ["O", 0.2845, 0.1897, 0.7883], ["Dy", 0.2572, 0.9001, 0.7248], ["Al", 0.982, 0.8281, 0.6553], ["Al", 0.1241, 0.7934, 0.8805], ["O", 0.8091, 0.6485, 0.9601], ["O", 0.155, 0.3559, 0.9667], ["Al", 0.9993, 0.3353, 0.9459], ["O", 0.411, 0.1217, 0.7141], ["O", 0.4082, 0.543, 0.9001], ["O", 0.8442, 0.1922, 0.9641], ["O", 0.272, 0.1852, 0.9067], ["Al", 0.498, 0.1774, 0.9485], ["O", 0.493, 0.5098, 0.9631], ["Dy", 0.9341, 0.4881, 0.8361], ["O", 0.4695, 0.9723, 0.6388], ["Al", 0.7, 0.5979, 0.7983], ["O", 0.9407, 0.4014, 0.7435], ["O", 0.1764, 0.3428, 0.6407], ["O", 0.6668, 0.8598, 0.9618], ["Dy", 0.037, 0.0231, 0.9209], ["Al", 0.2255, 0.1429, 0.8694], ["Dy", 0.7166, 0.5334, 0.6754], ["O", 0.9239, 0.3751, 0.9143], ["O", 0.338, 0.158, 0.6413], ["Al", 0.9854, 0.2853, 0.887], ["O", 0.4498, 0.8816, 0.7446], ["Al", 0.3454, 0.3803, 0.7871], ["O", 0.6755, 0.6125, 0.8364], ["Dy", 0.4981, 0.4685, 0.8636], ["O", 0.1265, 0.8036, 0.6414], ["O", 0.3939, 0.237, 0.8515], ["Dy", 0.3741, 0.5025, 0.6721], ["Dy", 0.5023, 0.3308, 0.7368], ["O", 0.1074, 0.21, 0.8594], ["O", 0.538, 0.4349, 0.787], ["O", 0.5585, 0.8822, 0.8947], ["Dy", 0.6828, 0.0567, 0.9242], ["O", 0.0356, 0.7081, 0.7485], ["O", 0.3349, 0.6706, 0.6411], ["Dy", 0.7735, 0.4501, 0.926], ["O", 0.6569, 0.5267, 0.9001], ["O", 0.6682, 0.3404, 0.6441], ["Al", 0.0306, 0.7212, 0.7877], ["O", 0.102, 0.9497, 0.8773], ["O", 0.9868, 0.9837, 0.6403], ["Al", 0.561, 0.867, 0.7169], ["O", 0.2826, 0.8003, 0.6853], ["O", 0.4479, 0.772, 0.8377], ["O", 0.3113, 0.4352, 0.8211], ["O", 0.3147, 0.6728, 0.9628], ["O", 0.1164, 0.9907, 0.7399], ["O", 0.7419, 0.5117, 0.7267], ["Al", 0.0258, 0.3313, 0.6609], ["O", 0.7405, 0.9155, 0.7236], ["O", 0.65, 0.3326, 0.966], ["O", 0.4818, 0.7158, 0.6928]]}, "structure_after_r2scan": {"lattice_angstrom": [[9.228, 5.328, 0.0], [-9.228, 5.328, 0.0], [0.0, 0.0, 45.339]], "sites_fractional": [["Si", 0.0051, 0.4963, 0.605], ["Si", 0.1629, 0.8276, 0.6048], ["Si", 0.9986, 0.9974, 0.604], ["Si", 0.1714, 0.3315, 0.604], ["Si", 0.335, 0.6639, 0.6042], ["Si", 0.334, 0.1632, 0.6057], ["Si", 0.5082, 0.5016, 0.604], ["Si", 0.664, 0.8339, 0.6051], ["Si", 0.4945, 0.9916, 0.6035], ["Si", 0.6673, 0.3314, 0.6068], ["Si", 0.8332, 0.6646, 0.6023], ["Si", 0.8381, 0.1671, 0.6055], ["C", 0.1678, 0.6643, 0.5911], ["C", 0.33, 0.9955, 0.5907], ["C", 0.1673, 0.1636, 0.5912], ["C", 0.3373, 0.4987, 0.5909], ["C", 0.4986, 0.8294, 0.5897], ["C", 0.5021, 0.3311, 0.5912], ["C", 0.6694, 0.6695, 0.59], ["C", 0.833, 0.9993, 0.5911], ["C", 0.6667, 0.1638, 0.5927], ["C", 0.8354, 0.4961, 0.5918], ["C", 0.0006, 0.8321, 0.5898], ["C", 0.003, 0.3315, 0.5904], ["Si", 0.1669, 0.6664, 0.5491], ["Si", 0.3321, 0.9989, 0.5492], ["Si", 0.1668, 0.166, 0.5492], ["Si", 0.3341, 0.4998, 0.5491], ["Si", 0.4996, 0.8323, 0.5486], ["Si", 0.5005, 0.3326, 0.5495], ["Si", 0.667, 0.6677, 0.5487], ["Si", 0.833, 0.9998, 0.5492], ["Si", 0.6667, 0.1664, 0.5498], ["Si", 0.8334, 0.4985, 0.5494], ["Si", 0.0005, 0.8336, 0.5486], ["Si", 0.0003, 0.3329, 0.549], ["C", 0.1667, 0.5, 0.5351], ["C", 0.3333, 0.8333, 0.5351], ["C", 0.1667, 1.0, 0.5351], ["C", 0.3333, 0.3333, 0.5351], ["C", 0.5, 0.6667, 0.5351], ["C", 0.5, 0.1667, 0.5351], ["C", 0.6667, 0.5, 0.5351], ["C", 0.8333, 0.8333, 0.5351], ["C", 0.6667, 1.0, 0.5351], ["C", 0.8333, 0.3333, 0.5351], ["C", 0.0, 0.6667, 0.5351], ["C", 0.0, 0.1667, 0.5351], ["Si", 0.1667, 0.5, 0.4934], ["Si", 0.3333, 0.8333, 0.4934], ["Si", 0.1667, 1.0, 0.4934], ["Si", 0.3333, 0.3333, 0.4934], ["Si", 0.5, 0.6667, 0.4934], ["Si", 0.5, 0.1667, 0.4934], ["Si", 0.6667, 0.5, 0.4934], ["Si", 0.8333, 0.8333, 0.4934], ["Si", 0.6667, 1.0, 0.4934], ["Si", 0.8333, 0.3333, 0.4934], ["Si", 0.0, 0.6667, 0.4934], ["Si", 0.0, 0.1667, 0.4934], ["C", 0.1667, 0.6667, 0.4794], ["C", 0.3333, 0.0, 0.4794], ["C", 0.1667, 0.1667, 0.4794], ["C", 0.3333, 0.5, 0.4794], ["C", 0.5, 0.8333, 0.4794], ["C", 0.5, 0.3333, 0.4794], ["C", 0.6667, 0.6667, 0.4794], ["C", 0.8333, 0.0, 0.4794], ["C", 0.6667, 0.1667, 0.4794], ["C", 0.8333, 0.5, 0.4794], ["C", 0.0, 0.8333, 0.4794], ["C", 0.0, 0.3333, 0.4794], ["Si", 0.1667, 0.6667, 0.4378], ["Si", 0.3333, 0.0, 0.4378], ["Si", 0.1667, 0.1667, 0.4378], ["Si", 0.3333, 0.5, 0.4378], ["Si", 0.5, 0.8333, 0.4378], ["Si", 0.5, 0.3333, 0.4378], ["Si", 0.6667, 0.6667, 0.4378], ["Si", 0.8333, 0.0, 0.4378], ["Si", 0.6667, 0.1667, 0.4378], ["Si", 0.8333, 0.5, 0.4378], ["Si", 0.0, 0.8333, 0.4378], ["Si", 0.0, 0.3333, 0.4378], ["C", 1.0, 0.5, 0.4241], ["C", 0.1667, 0.8333, 0.4241], ["C", 0.0, 0.0, 0.4241], ["C", 0.1667, 0.3333, 0.4241], ["C", 0.3333, 0.6667, 0.4241], ["C", 0.3333, 0.1667, 0.4241], ["C", 0.5, 0.5, 0.4241], ["C", 0.6667, 0.8333, 0.4241], ["C", 0.5, 1.0, 0.4241], ["C", 0.6667, 0.3333, 0.4241], ["C", 0.8333, 0.6667, 0.4241], ["C", 0.8333, 0.1667, 0.4241], ["Si", 1.0, 0.5, 0.3823], ["Si", 0.1667, 0.8333, 0.3823], ["Si", 0.0, 0.0, 0.3823], ["Si", 0.1667, 0.3333, 0.3823], ["Si", 0.3333, 0.6667, 0.3823], ["Si", 0.3333, 0.1667, 0.3823], ["Si", 0.5, 0.5, 0.3823], ["Si", 0.6667, 0.8333, 0.3823], ["Si", 0.5, 1.0, 0.3823], ["Si", 0.6667, 0.3333, 0.3823], ["Si", 0.8333, 0.6667, 0.3823], ["Si", 0.8333, 0.1667, 0.3823], ["C", 0.1667, 0.6667, 0.3684], ["C", 0.3333, 0.0, 0.3684], ["C", 0.1667, 0.1667, 0.3684], ["C", 0.3333, 0.5, 0.3684], ["C", 0.5, 0.8333, 0.3684], ["C", 0.5, 0.3333, 0.3684], ["C", 0.6667, 0.6667, 0.3684], ["C", 0.8333, 0.0, 0.3684], ["C", 0.6667, 0.1667, 0.3684], ["C", 0.8333, 0.5, 0.3684], ["C", 0.0, 0.8333, 0.3684], ["C", 0.0, 0.3333, 0.3684], ["H", 0.1667, 0.6667, 0.3448], ["H", 0.3333, 0.0, 0.3448], ["H", 0.1667, 0.1667, 0.3448], ["H", 0.3333, 0.5, 0.3448], ["H", 0.5, 0.8333, 0.3448], ["H", 0.5, 0.3333, 0.3448], ["H", 0.6667, 0.6667, 0.3448], ["H", 0.8333, 0.0, 0.3448], ["H", 0.6667, 0.1667, 0.3448], ["H", 0.8333, 0.5, 0.3448], ["H", 0.0, 0.8333, 0.3448], ["H", 0.0, 0.3333, 0.3448], ["Si", 0.0002, 0.5021, 0.0013], ["Si", 0.1624, 0.8344, 0.9998], ["Si", 0.9998, 0.0017, 0.9992], ["Si", 0.1652, 0.3379, 0.0024], ["Si", 0.3326, 0.6681, 0.9996], ["Si", 0.3341, 0.1701, 0.0005], ["Si", 0.498, 0.5016, 0.9992], ["Si", 0.6666, 0.8389, 0.9978], ["Si", 0.4981, 0.0007, 0.0001], ["Si", 0.6644, 0.3349, 0.0019], ["Si", 0.8275, 0.6641, 0.9961], ["Si", 0.8322, 0.1683, 0.0007], ["C", 0.1661, 0.6686, 0.0142], ["C", 0.3312, 0.0011, 0.0134], ["C", 0.1671, 0.1696, 0.0136], ["C", 0.3338, 0.5031, 0.0141], ["C", 0.4992, 0.835, 0.013], ["C", 0.499, 0.3364, 0.0145], ["C", 0.6656, 0.6698, 0.0118], ["C", 0.8329, 0.002, 0.0132], ["C", 0.6651, 0.167, 0.0142], ["C", 0.833, 0.5022, 0.013], ["C", 0.9949, 0.8317, 0.0125], ["C", 0.9972, 0.3349, 0.0149], ["Si", 0.1666, 0.6669, 0.0556], ["Si", 0.3328, 0.0, 0.0553], ["Si", 0.167, 0.1669, 0.0555], ["Si", 0.334, 0.501, 0.0556], ["Si", 0.5, 0.8334, 0.0551], ["Si", 0.4995, 0.3341, 0.0558], ["Si", 0.6669, 0.6676, 0.0544], ["Si", 0.8329, 0.9997, 0.0551], ["Si", 0.6664, 0.1662, 0.0557], ["Si", 0.8335, 0.5011, 0.0552], ["Si", 0.9981, 0.8322, 0.0547], ["Si", 0.9991, 0.3335, 0.0562], ["C", 0.1667, 0.5, 0.0693], ["C", 0.3333, 0.8333, 0.0693], ["C", 0.1667, 1.0, 0.0693], ["C", 0.3333, 0.3333, 0.0693], ["C", 0.5, 0.6667, 0.0693], ["C", 0.5, 0.1667, 0.0693], ["C", 0.6667, 0.5, 0.0693], ["C", 0.8333, 0.8333, 0.0693], ["C", 0.6667, 1.0, 0.0693], ["C", 0.8333, 0.3333, 0.0693], ["C", 0.0, 0.6667, 0.0693], ["C", 0.0, 0.1667, 0.0693], ["Si", 0.1667, 0.5, 0.1111], ["Si", 0.3333, 0.8333, 0.1111], ["Si", 0.1667, 1.0, 0.1111], ["Si", 0.3333, 0.3333, 0.1111], ["Si", 0.5, 0.6667, 0.1111], ["Si", 0.5, 0.1667, 0.1111], ["Si", 0.6667, 0.5, 0.1111], ["Si", 0.8333, 0.8333, 0.1111], ["Si", 0.6667, 1.0, 0.1111], ["Si", 0.8333, 0.3333, 0.1111], ["Si", 0.0, 0.6667, 0.1111], ["Si", 0.0, 0.1667, 0.1111], ["C", 0.1667, 0.6667, 0.125], ["C", 0.3333, 0.0, 0.125], ["C", 0.1667, 0.1667, 0.125], ["C", 0.3333, 0.5, 0.125], ["C", 0.5, 0.8333, 0.125], ["C", 0.5, 0.3333, 0.125], ["C", 0.6667, 0.6667, 0.125], ["C", 0.8333, 0.0, 0.125], ["C", 0.6667, 0.1667, 0.125], ["C", 0.8333, 0.5, 0.125], ["C", 0.0, 0.8333, 0.125], ["C", 0.0, 0.3333, 0.125], ["Si", 0.1667, 0.6667, 0.1666], ["Si", 0.3333, 0.0, 0.1666], ["Si", 0.1667, 0.1667, 0.1666], ["Si", 0.3333, 0.5, 0.1666], ["Si", 0.5, 0.8333, 0.1666], ["Si", 0.5, 0.3333, 0.1666], ["Si", 0.6667, 0.6667, 0.1666], ["Si", 0.8333, 0.0, 0.1666], ["Si", 0.6667, 0.1667, 0.1666], ["Si", 0.8333, 0.5, 0.1666], ["Si", 0.0, 0.8333, 0.1666], ["Si", 0.0, 0.3333, 0.1666], ["C", 1.0, 0.5, 0.1804], ["C", 0.1667, 0.8333, 0.1804], ["C", 0.0, 0.0, 0.1804], ["C", 0.1667, 0.3333, 0.1804], ["C", 0.3333, 0.6667, 0.1804], ["C", 0.3333, 0.1667, 0.1804], ["C", 0.5, 0.5, 0.1804], ["C", 0.6667, 0.8333, 0.1804], ["C", 0.5, 1.0, 0.1804], ["C", 0.6667, 0.3333, 0.1804], ["C", 0.8333, 0.6667, 0.1804], ["C", 0.8333, 0.1667, 0.1804], ["Si", 1.0, 0.5, 0.2221], ["Si", 0.1667, 0.8333, 0.2221], ["Si", 0.0, 0.0, 0.2221], ["Si", 0.1667, 0.3333, 0.2221], ["Si", 0.3333, 0.6667, 0.2221], ["Si", 0.3333, 0.1667, 0.2221], ["Si", 0.5, 0.5, 0.2221], ["Si", 0.6667, 0.8333, 0.2221], ["Si", 0.5, 1.0, 0.2221], ["Si", 0.6667, 0.3333, 0.2221], ["Si", 0.8333, 0.6667, 0.2221], ["Si", 0.8333, 0.1667, 0.2221], ["C", 0.1667, 0.6667, 0.236], ["C", 0.3333, 0.0, 0.236], ["C", 0.1667, 0.1667, 0.236], ["C", 0.3333, 0.5, 0.236], ["C", 0.5, 0.8333, 0.236], ["C", 0.5, 0.3333, 0.236], ["C", 0.6667, 0.6667, 0.236], ["C", 0.8333, 0.0, 0.236], ["C", 0.6667, 0.1667, 0.236], ["C", 0.8333, 0.5, 0.236], ["C", 0.0, 0.8333, 0.236], ["C", 0.0, 0.3333, 0.236], ["H", 0.1667, 0.6667, 0.2596], ["H", 0.3333, 0.0, 0.2596], ["H", 0.1667, 0.1667, 0.2596], ["H", 0.3333, 0.5, 0.2596], ["H", 0.5, 0.8333, 0.2596], ["H", 0.5, 0.3333, 0.2596], ["H", 0.6667, 0.6667, 0.2596], ["H", 0.8333, 0.0, 0.2596], ["H", 0.6667, 0.1667, 0.2596], ["H", 0.8333, 0.5, 0.2596], ["H", 0.0, 0.8333, 0.2596], ["H", 0.0, 0.3333, 0.2596], ["O", 0.6002, 0.1437, 0.7677], ["O", 0.8003, 0.8735, 0.8358], ["O", 0.9579, 0.0253, 0.7775], ["Dy", 0.6338, 0.6766, 0.9298], ["O", 0.8049, 0.1082, 0.8836], ["O", 0.9924, 0.2, 0.6917], ["O", 0.3517, 0.1792, 0.9636], ["Al", 0.4709, 0.8246, 0.663], ["O", 0.0756, 0.8616, 0.7978], ["O", 0.8226, 0.8349, 0.9048], ["O", 0.0582, 0.2303, 0.9188], ["O", 0.6877, 0.9658, 0.7939], ["Dy", 0.8893, 0.817, 0.7368], ["O", 0.1516, 0.6436, 0.8079], ["O", 0.1581, 0.8196, 0.964], ["O", 0.4981, 0.3911, 0.6926], ["O", 0.84, 0.6703, 0.6384], ["O", 0.0222, 0.3117, 0.8087], ["O", 0.5328, 0.5166, 0.6394], ["Dy", 0.8308, 0.209, 0.7816], ["O", 0.0089, 0.0088, 0.964], ["Dy", 0.3034, 0.3361, 0.934], ["Al", 0.5359, 0.9588, 0.7758], ["O", 0.6481, 0.8458, 0.6409], ["O", 0.8947, 0.8079, 0.6884], ["Dy", 0.5063, 0.1807, 0.8098], ["Al", 0.9228, 0.5193, 0.7281], ["O", 0.9582, 0.611, 0.8686], ["O", 0.75, 0.7223, 0.7798], ["Al", 0.8061, 0.8911, 0.7972], ["Al", 0.1392, 0.3071, 0.8354], ["O", 0.8673, 0.5505, 0.7984], ["Dy", 0.3513, 0.6702, 0.8843], ["O", 0.6022, 0.1985, 0.9167], ["Al", 0.1361, 0.6263, 0.6706], ["O", 0.0137, 0.5025, 0.9635], ["Dy", 0.4892, 0.1392, 0.6691], ["O", 0.738, 0.2525, 0.8222], ["Al", 0.1716, 0.6769, 0.9495], ["O", 0.4188, 0.9361, 0.8053], ["O", 0.5947, 0.9752, 0.688], ["Dy", 0.833, 0.7245, 0.8654], ["Al", 0.3162, 0.7717, 0.8246], ["O", 0.5043, 0.0176, 0.9635], ["Dy", 0.6585, 0.9449, 0.8509], ["O", 0.2698, 0.8028, 0.8595], ["Dy", 0.8179, 0.9867, 0.6758], ["O", 0.0907, 0.3982, 0.8636], ["O", 0.9704, 0.5781, 0.6907], ["Dy", 0.1123, 0.3412, 0.7274], ["O", 0.3126, 0.3721, 0.751], ["O", 0.0274, 0.4868, 0.6414], ["O", 0.8655, 0.1813, 0.6417], ["Al", 0.1237, 0.0178, 0.7777], ["O", 0.1599, 0.476, 0.6876], ["O", 0.178, 0.69, 0.9116], ["O", 0.2963, 0.1616, 0.7874], ["Dy", 0.2684, 0.8836, 0.7264], ["Al", 0.9851, 0.8239, 0.6553], ["Al", 0.1225, 0.7552, 0.8812], ["O", 0.806, 0.639, 0.9599], ["O", 0.1546, 0.3494, 0.9665], ["Al", 0.9984, 0.3234, 0.9463], ["O", 0.4155, 0.1052, 0.7142], ["O", 0.4079, 0.5093, 0.9008], ["O", 0.8411, 0.1832, 0.964], ["O", 0.2752, 0.1662, 0.9047], ["Al", 0.5011, 0.1696, 0.9484], ["O", 0.4875, 0.4964, 0.9629], ["Dy", 0.9486, 0.4554, 0.8333], ["O", 0.4729, 0.968, 0.6392], ["Al", 0.7053, 0.5599, 0.7988], ["O", 0.9433, 0.3756, 0.7439], ["O", 0.1776, 0.3372, 0.6404], ["O", 0.6654, 0.8523, 0.9617], ["Dy", 0.0307, 0.0046, 0.9187], ["Al", 0.2301, 0.0951, 0.8684], ["Dy", 0.7233, 0.5224, 0.6753], ["O", 0.925, 0.365, 0.9146], ["O", 0.3386, 0.1562, 0.6412], ["Al", 0.9715, 0.2663, 0.8892], ["O", 0.4536, 0.8492, 0.7454], ["Al", 0.3545, 0.3505, 0.7877], ["O", 0.6626, 0.5534, 0.8366], ["Dy", 0.483, 0.4162, 0.8643], ["O", 0.1299, 0.8025, 0.6414], ["O", 0.4027, 0.1874, 0.8513], ["Dy", 0.3773, 0.4874, 0.6713], ["Dy", 0.5049, 0.314, 0.7359], ["O", 0.1164, 0.1572, 0.8552], ["O", 0.5464, 0.4004, 0.7858], ["O", 0.5579, 0.84, 0.8984], ["Dy", 0.6729, 0.0312, 0.9268], ["O", 0.0399, 0.6819, 0.7481], ["O", 0.3386, 0.6655, 0.641], ["Dy", 0.7779, 0.443, 0.9263], ["O", 0.6738, 0.5294, 0.8978], ["O", 0.6686, 0.3337, 0.6438], ["Al", 0.0408, 0.6924, 0.7874], ["O", 0.0989, 0.9074, 0.8801], ["O", 0.9857, 0.9775, 0.6404], ["Al", 0.5671, 0.8482, 0.7168], ["O", 0.285, 0.7887, 0.686], ["O", 0.4496, 0.7356, 0.8403], ["O", 0.3221, 0.3982, 0.823], ["O", 0.3191, 0.667, 0.9635], ["O", 0.1214, 0.9693, 0.7401], ["O", 0.7418, 0.4842, 0.726], ["Al", 0.0281, 0.3239, 0.6609], ["O", 0.7478, 0.9016, 0.7242], ["O", 0.6497, 0.3257, 0.9658], ["O", 0.4894, 0.7015, 0.6916]]}, "definitions": "The barrier for holes is the channel's valence edge less the insulator's, and that for electrons is the insulator's conduction edge less the channel's. By our own rule, the glass's valence edge passes over one filled level for every 20 anions, which in oxides usually puts it 0.2 to 0.7 eV under the highest, and with nitrogen can put it further. Its conduction edge passes over up to as many empty levels that are spread over fewer than ten atoms.", "run_times": ["r²SCAN and HSE06 on the channel's crystal in our DFT code (8 atoms): 8 s on 16 vCPUs (Intel Xeon).", "melt, quench and vibrations of the glass with PET-MAD, 6 runs (110 atoms): 908 to 1,233 s each on 4 vCPUs (Intel Xeon).", "r²SCAN relaxation of the glass in our DFT code, 6 runs (110 atoms): 151 to 735 s each on 16 vCPUs (AMD EPYC, Intel Xeon).", "levels of the glass in our DFT code, once with HSE06 and twice with dielectric-dependent PBE0, 6 runs (110 atoms): 207 to 403 s each on 16 vCPUs (AMD EPYC, Intel Xeon).", "melt and quench of the insulator on the channel with PET-MAD, 10 runs (280 atoms): 691 to 2,024 s each on 16 vCPUs (AMD EPYC, Intel Xeon).", "r²SCAN relaxation of the stack in our DFT code, 10 runs (376 atoms): 154 to 596 s each on 16 vCPUs (AMD EPYC, Intel Xeon)."]}